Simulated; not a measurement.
{"formula": "Ag2HgS2", "space_group": "P2_1/c", "property": "Bader charges", "method": {"name": "r²SCAN, with Bader's analysis of the density", "program": "our DFT code", "known_error": "In our tests on over 100 crystals, our DFT code's and VASP's mean charges of an element differed by 0.01 e in the median, and by about 0.3 e at most, in perchlorates, where our DFT code's match a calculation with all the electrons."}, "notes": ["A Bader charge is not an oxidation state: in a salt it's usually smaller, and in an alloy it also counts how the atoms share the space.", "Our own script averages the atoms' charges, and gives any maximum of the density on a bond between two like atoms of a non-metal or metalloid to those atoms.", "The values leave out spin–orbit coupling.", "The remaining notes are on the crystal's structure and ground state.", "A real form can lie above another if it is made at high pressure or temperature. DFT can also misrank two forms, as r²SCAN puts rutile above anatase, and hcp Co above bcc.", "r²SCAN puts Cu's and Ag's filled d levels too high, so such a compound's gap is typically 0.6 to 1.1 eV too narrow, and can close."], "caution": "The crystal's structure or ground state is in some doubt; see the notes after the results.", "values": {"mean_charges_e": {"Ag": 0.41, "Hg": 0.5, "S": -0.66}, "mean_basin_volumes_Å3": {"Ag": 19.4, "Hg": 21.6, "S": 21.6}}, "structure": {"cell": {"a": 4.128, "b": 7.926, "c": 6.727, "beta": 109.4}, "sites": [["Ag", "4e", 0.381, 0.1489, 0.5959], ["Hg", "2a", 0, 0, 0], ["S", "4e", 0.1904, 0.6265, 0.2354]], "relaxed_in": "r²SCAN", "starting_structure": "a measured one from the Crystallography Open Database"}, "ground_state": {"method": "r²SCAN", "program": "our DFT code", "energy_above_hull_meV_per_atom": 12, "magnetic_order": "none"}, "notes_on_the_results": {"notes": ["The remaining notes are on the crystal's structure and ground state.", "The crystal lies 12 meV per atom above another structure of this formula, one from Alexandria in space group C2/m."]}, "run_times": {"this_property": ["Our DFT code, r²SCAN single point with Bader charges (10 atoms, 216 k-points): 20 s on 4 vCPUs (AMD EPYC)."]}}